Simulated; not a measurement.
{"title": "The resistivity that dilute O adds to Os2Al3", "method": "Plane-wave PAW DFT in our DFT code, at 570 eV with a Fermi–Dirac smearing of 0.1 eV. In a small cell of 80 sites, r²SCAN relaxed each defect from one or more shaken starts with no symmetry, and the lowest end was searched for lower electronic and magnetic states in each functional but LAK, which is run without spin, and only where r²SCAN finds no moment. A moment that gains under 0.01 eV is dropped. That form, and up to two within 0.2 eV of it, were then relaxed with their symmetry held in a large cell of 245 sites at the crystal's own lattice, which chose between them. The resistivity is that of a lone defect in the infinite metal, to all orders in the large cell's self-consistent potential (on 3×3×3 k-points), and is averaged over its equivalent sites and orientations. One at.% is one defect for each 100 of the crystal's atoms. Between the sites, a separate search in that small cell began from the host's own relaxed interstitials, with the guest in the place of a neighbouring host atom. Up to five of its lowest new ends were further starts, and were ranked in the large cell too. One is taken if it's lower by about 0.02 eV or more. At the Al site 2a and the Al site 4e, a separate search in that small cell began with the guest in holes beside the empty site, or in the place of an unlike neighbour that had moved onto it. A few of its lowest new ends were further starts, and were ranked in the large cell too. One is taken if it's lower by about 0.02 eV or more. At the Al site 2a and the Al site 4e, a lower form of another sort, with the guest well off that site or a host atom off its own, is given separately, as a pair. Its gain is from the final runs, while the energies of the next lowest ends are the relaxations', so the two can differ. PBEsol, RPBE and LAK take the same structure, scaled to their own volume of the crystal. It's the cold, dilute limit, with no phonons, clusters or Kondo effect, and with no spin–orbit coupling unless that is named.", "our tests": "In our r²SCAN tests on about ten symmetric defects in six good metals, a denser mesh or a smearing of 0.04 eV changed the resistivity by at most 2%, and a cell of half the size by at most 4% (or 5% for one very weak scatterer). On 28 impurities' places, about twice as many fresh starts of the same kinds found nothing lower by more than about 0.01 eV, but other kinds of start often did. The functionals' spread is no bound on the error. For about 270 defects that have a moment in a nonmagnetic host, a smearing of 0.03 eV in the final runs changed the values by a median 1.5%, but about one value in eight by over 10%. Every guest between the sites also had a separate search, which began with it in a host atom's place. That found a lower form for about one in twelve, all in compounds, and their records give that form or tell of it. About half of all the guests between the sites also had a wider search in VASP, which led to a form lower than ours for about 4% of them, so some of the rest probably have one too. Where H, B, C, N, O, F, P, S, Cl or Ar stands for a host atom, it was also searched from farther off that site. That found a lower form or pair at about one site in five, as their records say. Other guests had that search only in a few roomy hosts. About 600 of the searched sites also had a wider search in VASP, which led to a still lower form or pair at about 4% of them, so some of the rest probably have one too.", "lab check": "This method passed its lab check on elemental metals. The main method differed from the measured residual resistivities of 67 solutes and vacancies, in 12 elemental metals, by 30% on average, where our limit for passing is 35%. The 6 vacancies were off by a factor of 1.6 on average (5 too high), and the 12 solutes in cobalt by a factor of 1.6 on average (11 too low). The worst was a magnetic solute, too low by a factor of 4.9 in r²SCAN, but within a quarter in three other functionals. The main method differed from 6 less certain values, among them Ru's only two, by a factor of 2.3 on average. We found no measurement for Rh, Ir or a compound.", "host": {"formula": "Os2Al3", "structure": "Os2Al3 type", "space group": "I4/mmm (139)", "a, b and c in r²SCAN, Å": [3.105, 3.105, 14.18]}, "defects": [{"defect": "O between the sites", "the added resistivity in the dilute limit, in µΩ·cm per at.%, as a mean over directions": {"r²SCAN": 53.5, "PBEsol": 48.9, "RPBE": 51.1, "LAK": 58.1}, "the methods' range, as % of their mean": 17, "that resistivity along each axis, in r²SCAN": {"a": 30.0, "c": 101.0}, "that resistivity from the small cell, in r²SCAN": {"relaxed": 54.5, "relaxed, with spin–orbit coupling": 62.9}, "the relaxed defect, in r²SCAN": {"nearest atoms' distances from it, Å (and those of their sites in the perfect crystal)": ["1 Al at 1.73 (1.41)", "2 Al at 1.88 (1.91)", "1 Os at 2.04 (1.54)"], "largest move of a host atom, Å": 0.5, "swelling of the crystal at a fixed number of sites, Å³, from the stress": 10.6, "Bader charge, e": -1.73, "host atoms' median Bader charges, e": {"Os": -3.26}}, "search": {"starts": 8, "of which ended in this form": 3, "next lowest ends, in r²SCAN": [{"eV higher, in the large cell": 0.12, "nearest atoms": {"Al": 4}, "shortest distance, Å": 1.76}, {"eV higher, in the small cell": 0.47, "nearest atoms": {"Al": 2, "Os": 4}, "shortest distance, Å": 1.87}]}, "doubts": ["Some of these results are doubtful; see the notes after them."], "notes_on_the_results": {"doubts": ["Spin–orbit coupling, which these values lack, raises the small cell's by 15%."]}}, {"defect": "O bound to a vacancy on the Al site 2a", "the added resistivity in the dilute limit, in µΩ·cm per at.%, as a mean over directions": {"r²SCAN": 63.8, "PBEsol": 60.1, "RPBE": 63.0, "LAK": 66.3}, "the methods' range, as % of their mean": 10, "that resistivity along each axis, in r²SCAN": {"a": 26.5, "c": 138.0}, "that resistivity from the small cell, in r²SCAN": {"relaxed": 64.6, "with the host's atoms left on their sites": 68.7, "relaxed, with spin–orbit coupling": 73.4}, "the relaxed defect, in r²SCAN": {"nearest atoms' distances from it, Å (and those of their sites in the perfect crystal)": ["1 Al at 1.82 (1.51)", "4 Os at 2.17 (2.17)"], "largest move of a host atom, Å": 0.32, "distance from the site's middle, Å": 1.6, "swelling of the crystal at a fixed number of sites, Å³, from the stress": 1.2, "Bader charge, e": -1.27, "host atoms' median Bader charges, e": {"Os": -3.25}}, "search": {"starts": 6, "of which ended in this form": 3, "next lowest ends, in r²SCAN": [{"eV higher, in the small cell": 1.24, "nearest atoms": {"Al": 1, "Os": 4}, "shortest distance, Å": 2.0}, {"eV higher, in the small cell": 1.87, "nearest atoms": {"Al": 1, "Os": 3}, "shortest distance, Å": 1.79}]}, "doubts": ["Some of these results are doubtful; see the notes after them."], "notes_on_the_results": {"doubts": ["In r²SCAN it's only metastable, since the same atoms are 2.64 eV lower as a pair: O at a vacancy of Os, near Os on the Al site 2a."]}}, {"defect": "O bound to a vacancy on the Al site 4e", "the added resistivity in the dilute limit, in µΩ·cm per at.%, as a mean over directions": {"r²SCAN": 77.4, "PBEsol": 73.5, "RPBE": 76.1, "LAK": 82.2}, "the methods' range, as % of their mean": 11, "that resistivity along each axis, in r²SCAN": {"a": 20.0, "c": 192.0}, "that resistivity from the small cell, in r²SCAN": {"relaxed": 82.7, "with the host's atoms left on their sites": 64.4, "relaxed, with spin–orbit coupling": 100.0}, "the relaxed defect, in r²SCAN": {"nearest atoms' distances from it, Å (and those of their sites in the perfect crystal)": ["1 Al at 1.87 (1.71)", "2 Al at 2.00 (2.07)", "2 Os at 2.14 (2.12)"], "largest move of a host atom, Å": 0.25, "distance from the site's middle, Å": 1.42, "swelling of the crystal at a fixed number of sites, Å³, from the stress": -2.0, "Bader charge, e": -1.57, "host atoms' median Bader charges, e": {"Os": -3.25}}, "search": {"starts": 6, "of which ended in this form": 3, "next lowest ends, in r²SCAN": [{"eV higher, in the small cell": 0.8, "nearest atoms": {"Al": 1, "Os": 4}, "shortest distance, Å": 1.82}, {"eV higher, in the small cell": 1.71, "nearest atoms": {"Al": 2, "Os": 1}, "shortest distance, Å": 1.74}, {"eV higher, in the small cell": 5.1, "nearest atoms": {"Al": 1}, "shortest distance, Å": 1.71}]}, "doubts": ["Some of these results are doubtful; see the notes after them."], "notes_on_the_results": {"doubts": ["Spin–orbit coupling, which these values lack, raises the small cell's by 21%.", "In r²SCAN it's only metastable, since the same atoms are 0.81 eV lower as a pair: O at a vacancy of Os, near Os on the Al site 4e."]}}, {"defect": "O bound to a vacancy on the Os site", "the added resistivity in the dilute limit, in µΩ·cm per at.%, as a mean over directions": {"r²SCAN": 51.3, "PBEsol": 47.3, "RPBE": 49.0, "LAK": 54.6}, "the methods' range, as % of their mean": 14, "that resistivity along each axis, in r²SCAN": {"a": 32.4, "c": 89.2}, "that resistivity from the small cell, in r²SCAN": {"relaxed": 51.1, "with the host's atoms left on their sites": 46.8, "relaxed, with spin–orbit coupling": 67.5}, "the relaxed defect, in r²SCAN": {"nearest atoms' distances from it, Å (and those of their sites in the perfect crystal)": ["1 Al at 1.78 (1.50)", "4 Al at 2.04 (2.20)"], "largest move of a host atom, Å": 0.29, "distance from the site's middle, Å": 1.3, "swelling of the crystal at a fixed number of sites, Å³, from the stress": 1.1, "Bader charge, e": -1.91, "host atoms' median Bader charges, e": {"Os": -3.25}}, "search": {"starts": 7, "of which ended in this form": 3, "next lowest ends, in r²SCAN": [{"eV higher, in the small cell": 1.97, "nearest atoms": {"Al": 2, "Os": 2}, "shortest distance, Å": 1.83}, {"eV higher, in the small cell": 2.84, "nearest atoms": {"Al": 3, "Os": 1}, "shortest distance, Å": 1.91}, {"eV higher, in the small cell": 3.8, "nearest atoms": {"Al": 3}, "shortest distance, Å": 1.8}]}, "doubts": ["Some of these results are doubtful; see the notes after them."], "notes_on_the_results": {"doubts": ["Spin–orbit coupling, which these values lack, raises the small cell's by 32%."]}}], "lower pairs": [{"defect": "O at a vacancy of Os, near Os on the Al site 2a", "the added resistivity in the dilute limit, in µΩ·cm per at.%, as a mean over directions": {"r²SCAN": 99.4, "PBEsol": 93.9, "RPBE": 97.6}, "its energy less that of O bound to a vacancy on the Al site 2a, which has the same atoms, eV": {"r²SCAN": -2.64, "PBEsol": -2.66, "RPBE": -2.56}, "that resistivity along each axis, in r²SCAN": {"a": 54.8, "c": 188.0}, "that resistivity from the small cell, in r²SCAN": {"relaxed": 98.3, "relaxed, with spin–orbit coupling": 118.0}, "the cell's moment, μB": {"r²SCAN": 1.35, "PBEsol": 0, "RPBE": 0}, "the relaxed defect, in r²SCAN": {"nearest atoms' distances from it, Å (and those of their sites in the perfect crystal)": ["1 Al at 1.78 (1.48)", "1 Al at 2.02 (2.19)", "1 Al at 2.02 (2.21)", "2 Al at 2.05 (2.20)"], "largest move of a host atom, Å": 2.6, "distance from the site's middle, Å": 3.59, "its distance from the nearest site, which is Os's, Å": 1.32, "host atoms that moved over 1 Å": ["Os by 2.60 Å, to 0.07 Å from the nearest site, which is Al's"], "swelling of the crystal at a fixed number of sites, Å³, from the stress": 1.9, "Bader charge, e": -1.91, "host atoms' median Bader charges, e": {"Os": -3.26}}, "search": {"starts": 7, "of which ended in this form": 1, "next lowest ends, in r²SCAN": [{"eV higher, in the large cell": 2.62, "nearest atoms": {"Al": 1, "Os": 4}, "shortest distance, Å": 1.82}]}, "doubts": ["Some of these results are doubtful; see the notes after them."], "notes_on_the_results": {"doubts": ["Spin–orbit coupling, which these values lack, raises the small cell's by 20%.", "In r²SCAN the pair is hardly bound, if at all, as its energy is +0.08 eV against two separate defects, O bound to a vacancy on the Os site and Os on the Al site 2a.", "It has a moment only in r²SCAN, and r²SCAN tends to overstate metals' moments."]}}, {"defect": "O at a vacancy of Os, near Os on the Al site 4e", "the added resistivity in the dilute limit, in µΩ·cm per at.%, as a mean over directions": {"r²SCAN": 82.3, "PBEsol": 77.7, "RPBE": 80.1, "LAK": 84.7}, "the methods' range, as % of their mean": 9, "its energy less that of O bound to a vacancy on the Al site 4e, which has the same atoms, eV": {"r²SCAN": -0.81, "PBEsol": -0.75, "RPBE": -0.82}, "that resistivity along each axis, in r²SCAN": {"a": 44.1, "c": 159.0}, "that resistivity from the small cell, in r²SCAN": {"relaxed": 80.2, "relaxed, with spin–orbit coupling": 93.9}, "the relaxed defect, in r²SCAN": {"nearest atoms' distances from it, Å (and those of their sites in the perfect crystal)": ["1 Al at 1.78 (1.49)", "1 Al at 1.99 (2.11)", "2 Al at 2.01 (2.20)"], "largest move of a host atom, Å": 2.48, "distance from the site's middle, Å": 2.28, "its distance from the nearest site, which is Os's, Å": 1.31, "host atoms that moved over 1 Å": ["Os by 2.48 Å, to 0.07 Å from the nearest site, which is Al's"], "swelling of the crystal at a fixed number of sites, Å³, from the stress": 3.1, "Bader charge, e": -1.79, "host atoms' median Bader charges, e": {"Os": -3.26}}, "search": {"starts": 7, "of which ended in this form": 1, "next lowest ends, in r²SCAN": [{"eV higher, in the large cell": 0.76, "nearest atoms": {"Al": 3, "Os": 2}, "shortest distance, Å": 1.87}]}, "doubts": ["Some of these results are doubtful; see the notes after them."], "notes_on_the_results": {"doubts": ["Spin–orbit coupling, which these values lack, raises the small cell's by 17%."]}}], "where it sits": {"about": "Each place's energy over the lowest one's, in eV, with any host atom that it replaces returned to the crystal. Vibrations are left out, and this doesn't say how much dissolves. Those of the lower pairs that have a displaced host atom are left out of all this, and can be the lowest near a bound. The energies depend on the host's chemical potentials, and are given at the two outer bounds, where one of its own point defects costs nothing. A compound that forms a second phase first can stop an eV or more short of either. A functional is left out if those defects lack it, or if in it they would form by themselves. A place that is lowest at both bounds is lowest at any composition, and otherwise these don't settle it.", "at the bound that is rich in Os": {"between the sites": {"r²SCAN": 0.17, "PBEsol": 0.03, "RPBE": 0.16}, "bound to a vacancy on the Al site 2a": {"r²SCAN": 2.71, "PBEsol": 2.57, "RPBE": 2.55}, "bound to a vacancy on the Al site 4e": {"r²SCAN": 1.35, "PBEsol": 1.07, "RPBE": 1.19}, "bound to a vacancy on the Os site": {"r²SCAN": 0.0, "PBEsol": 0.0, "RPBE": 0.0}}, "at the bound that is rich in Al": {"between the sites": {"r²SCAN": 1.74, "PBEsol": 1.68, "RPBE": 1.71}, "bound to a vacancy on the Al site 2a": {"r²SCAN": 5.34, "PBEsol": 5.32, "RPBE": 5.13}, "bound to a vacancy on the Al site 4e": {"r²SCAN": 3.98, "PBEsol": 3.81, "RPBE": 3.76}, "bound to a vacancy on the Os site": {"r²SCAN": 0.0, "PBEsol": 0.0, "RPBE": 0.0}}, "halfway between those": {"between the sites": {"r²SCAN": 0.96, "PBEsol": 0.85, "RPBE": 0.93}, "bound to a vacancy on the Al site 2a": {"r²SCAN": 4.03, "PBEsol": 3.94, "RPBE": 3.84}, "bound to a vacancy on the Al site 4e": {"r²SCAN": 2.66, "PBEsol": 2.44, "RPBE": 2.47}, "bound to a vacancy on the Os site": {"r²SCAN": 0.0, "PBEsol": 0.0, "RPBE": 0.0}}}, "series": ["The resistivity of O between the sites in conductors for wiring", "The resistivity of foreign atoms between the sites of Os2Al3", "The resistivity of O in place of an atom in conductors for wiring", "The resistivity of foreign atoms on the Al site 2a of Os2Al3", "The resistivity of foreign atoms on the Al site 4e of Os2Al3", "The resistivity of foreign atoms on the Os site of Os2Al3", "The resistivity of O paired with a vacancy or a displaced atom in conductors for wiring"], "structures, in r²SCAN": {"crystal": {"primitive vectors, Å": [[0.0, -3.1052, 0.0], [-3.1052, 0.0, 0.0], [1.5526, -1.5526, -7.09]], "atoms, Å": ["Al 0 0 0", "Al -1.5526 -1.5526 -4.3136", "Al 0 -3.1052 -2.7764", "Os -1.5526 -1.5526 -1.513", "Os 0 -3.1052 -5.5769"], "supercell, in primitive vectors": [[-1, 1, 2], [4, -4, -1], [3, 4, 1]]}, "O between the sites": {"place in the crystal, Å": [1.094, -1.553, -2.983], "nearest atoms, from there": ["O 0 0 0", "Al 0.459 0 -1.671", "Al -1.104 -1.504 0.231", "Al -1.104 1.504 0.231", "Os 0.649 0 1.934", "Al 2.05 1.597 0.216", "Al 2.05 -1.597 0.216", "Al -2.664 0 -1.391", "Os -2.678 0 1.552", "Os -1.137 -1.575 -2.686", "Os -1.137 1.575 -2.686", "Al 0.439 -3.072 -1.342", "Al 0.439 3.072 -1.342", "Os 0.467 -3.06 1.472", "Os 0.467 3.06 1.472", "Al -1.17 1.643 3.011", "Al -1.17 -1.643 3.011", "Os 2.032 1.579 -2.625", "Os 2.032 -1.579 -2.625", "Al 3.542 0 -1.337", "Os 3.531 0 1.456", "Al 2.135 -1.699 3.039", "Al 2.135 1.699 3.039", "Al 0.462 0 -4.214", "Al -2.646 -3.096 -1.333", "Al -2.646 3.096 -1.333"]}, "O bound to a vacancy on the Al site 2a": {"place in the crystal, Å": [0.0, 0.0, 0.0], "nearest atoms, from there": ["O 0 1.599 0", "Os -1.549 -1.573 -1.482", "Os 1.549 -1.573 1.482", "Os -1.549 -1.573 1.482", "Os 1.549 -1.573 -1.482", "Os 1.552 1.535 -1.52", "Os 1.552 1.535 1.52", "Os -1.552 1.535 1.52", "Os -1.552 1.535 -1.52", "Al 0 -0.069 2.742", "Al 0 -0.069 -2.742", "Al -3.107 -0.03 0", "Al 3.107 -0.03 0", "Al 0 -3.128 0", "Al 0 3.423 0", "Al -3.089 -0.024 -2.77", "Al 3.089 -0.024 -2.77", "Al 3.089 -0.024 2.77", "Al -3.089 -0.024 2.77", "Al 0 -3.117 -2.768", "Al 0 -3.117 2.768", "Al 0 3.154 -2.807", "Al 0 3.154 2.807", "Al -3.117 3.135 0", "Al 3.117 3.135 0", "Al -3.123 -3.133 0", "Al 3.123 -3.133 0"]}, "O bound to a vacancy on the Al site 4e": {"place in the crystal, Å": [-1.553, -1.553, -4.314], "nearest atoms, from there": ["O 1.407 0 0.178", "Os -1.532 1.492 -1.266", "Os -1.532 -1.492 -1.266", "Os 1.499 -1.511 -1.334", "Os 1.499 1.511 -1.334", "Al -1.488 1.456 1.495", "Al -1.488 -1.456 1.495", "Al 1.468 -1.426 1.573", "Al 1.468 1.426 1.573", "Al -0.058 0 -2.813", "Os -0.019 0 3.05", "Al -0.015 -3.081 -0.019", "Al -0.015 3.081 -0.019", "Al -3.121 0 -0.012", "Al 3.268 0 0.016", "Os -0.003 -3.053 2.777", "Os -0.003 3.053 2.777", "Os -3.086 0 2.796", "Al -0.025 -3.1 -2.786", "Al -0.025 3.1 -2.786", "Al -3.138 0 -2.791", "Al 3.156 0 -2.807", "Os 3.124 0 2.844", "Al 3.071 -3.063 -0.002", "Al 3.071 3.063 -0.002", "Al -3.078 -3.07 -0.001", "Al -3.078 3.07 -0.001"]}, "O bound to a vacancy on the Os site": {"place in the crystal, Å": [-1.553, -1.553, -1.513], "nearest atoms, from there": ["O 0 0 -1.304", "Al 1.435 -1.435 -1.155", "Al -1.435 1.435 -1.155", "Al -1.435 -1.435 -1.155", "Al 1.435 1.435 -1.155", "Al 1.588 1.588 1.547", "Al -1.588 -1.588 1.547", "Al 1.588 -1.588 1.547", "Al -1.588 1.588 1.547", "Os 0 0 3.046", "Al 0 0 -3.089", "Os 0 -3.125 0.044", "Os -3.125 0 0.044", "Os 3.125 0 0.044", "Os 0 3.125 0.044", "Al 0 -3.065 -2.79", "Al -3.065 0 -2.79", "Al 3.065 0 -2.79", "Al 0 3.065 -2.79", "Os 0 -3.096 3.016", "Os 3.096 0 3.016", "Os -3.096 0 3.016", "Os 0 3.096 3.016", "Os -3.09 -3.09 -0.009", "Os 3.09 -3.09 -0.009", "Os -3.09 3.09 -0.009", "Os 3.09 3.09 -0.009"]}, "O at a vacancy of Os, near Os on the Al site 2a": {"place of the site that lost its atom, Å": [0.0, 0.0, 0.0], "nearest atoms, from there": ["Os 0.044 -0.044 0.025", "Os -1.518 1.518 -1.485", "Os -1.558 -1.53 1.477", "Os 1.53 1.558 1.477", "Os -1.536 1.536 1.529", "Os 1.548 -1.548 -1.525", "Os -1.558 -1.554 -1.531", "Os 1.554 1.558 -1.531", "Al 0.137 -0.137 2.684", "Al -0.005 0.005 -2.811", "Al -0.01 -3.09 -0.017", "Al 3.09 0.01 -0.017", "Al -3.133 0.014 -0.005", "Al -0.014 3.133 -0.005", "O 1.56 -1.56 2.836", "Al 0.116 -3.003 2.686", "Al 3.003 -0.116 2.686", "Al -3.113 0.005 -2.786", "Al -0.005 3.113 -2.786", "Al -3.114 -0.003 2.788", "Al 0.003 3.114 2.788", "Al -0.017 -3.124 -2.798", "Al 3.124 0.017 -2.798", "Al -3.091 3.091 0.006", "Al -3.111 -3.11 -0.005", "Al 3.11 3.111 -0.005", "Al 3.131 -3.131 -0.026", "Al 2.982 -2.982 2.66", "Al 1.561 -1.561 4.613", "Al 1.557 -4.622 4.305", "Al 4.622 -1.557 4.305"]}, "O at a vacancy of Os, near Os on the Al site 4e": {"place of the site that lost its atom, Å": [-1.553, -1.553, -4.314], "nearest atoms, from there": ["Os 0.018 -0.018 -0.061", "O 1.612 -1.612 0.048", "Os -1.555 -1.513 -1.264", "Os 1.513 1.555 -1.264", "Os -1.537 1.537 -1.287", "Al -1.497 1.497 1.538", "Al -1.51 -1.561 1.571", "Al 1.561 1.51 1.571", "Al 0.007 -0.007 -2.856", "Al 1.558 -1.558 1.829", "Os -0.001 0.001 2.897", "Al 0.157 -2.993 -0.071", "Al 2.993 -0.157 -0.071", "Al -3.137 -0.01 0.028", "Al 0.01 3.137 0.028", "Os -3.091 -0.003 2.795", "Os 0.003 3.091 2.795", "Al -0.006 3.142 -2.804", "Al -3.142 0.006 -2.804", "Al 3.145 0.035 -2.818", "Al -0.035 -3.145 -2.818", "Os -0.004 -3.123 2.868", "Os 3.123 0.004 2.868", "Al 3.016 -3.016 -0.101", "Al -3.093 3.093 0.003", "Al -3.12 -3.104 0.009", "Al 3.104 3.12 0.009", "Os 1.548 -4.674 -1.308", "Os 4.674 -1.548 -1.308", "Al 1.563 -4.631 1.541", "Al 4.631 -1.563 1.541"]}}, "run_times": ["r²SCAN relaxation of the perfect crystal in our DFT code (5 atoms): 32 s on 8 vCPUs (Intel Xeon).", "r²SCAN relaxations from several starts, without symmetry, in our DFT code, 7 runs (80 to 81 atoms): 506 to 1,927 s each on 16 vCPUs (AMD EPYC, Intel Xeon, Intel Xeon 6975P-C).", "r²SCAN relaxation in our DFT code, 5 runs (245 to 246 atoms): 386 to 3,455 s each on 16 vCPUs (Intel Xeon, Intel Xeon 6975P-C).", "r²SCAN relaxation in our DFT code, in which at least one calculation stopped for want of memory, 2 runs: 118 to 742 s each on 16 vCPUs (AMD EPYC, Intel Xeon).", "r²SCAN relaxation in our DFT code, 2 runs (245 to 246 atoms): 56 to 76 s each on one H100.", "r²SCAN search for lower electronic states in our DFT code, 6 runs (80 to 81 atoms): 774 to 1,627 s each on 16 vCPUs (AMD EPYC, AMD EPYC 9755, Intel Xeon, Intel Xeon 6975P-C).", "PBEsol stresses of the perfect crystal, for its volume, in our DFT code (5 atoms): 23 s on 8 vCPUs (AMD EPYC).", "PBEsol search for lower electronic states in our DFT code, in which at least one calculation stopped for want of memory: 501 s on 16 vCPUs (Intel Xeon).", "PBEsol search for lower electronic states in our DFT code (81 atoms): 26 s on one H100.", "RPBE stresses of the perfect crystal, for its volume, in our DFT code (5 atoms): 23 s on 8 vCPUs (AMD EPYC).", "RPBE search for lower electronic states in our DFT code, 6 runs (80 to 81 atoms): 274 to 1,002 s each on 16 vCPUs (AMD EPYC, Intel Xeon, Intel Xeon 6975P-C, Intel Xeon Platinum 8488C).", "r²SCAN residual resistivity in our DFT code, 14 runs (80 to 246 atoms): 137 to 1,740 s each on 16 vCPUs (AMD EPYC, AMD EPYC 9755, AMD EPYC 9R45, Intel Xeon, Intel Xeon 6975P-C).", "PBEsol residual resistivity in our DFT code, 6 runs (245 to 246 atoms): 352 to 1,324 s each on 16 vCPUs (AMD EPYC, AMD EPYC 9755, AMD EPYC 9R45, Intel Xeon).", "RPBE residual resistivity in our DFT code, 4 runs (245 to 246 atoms): 394 to 840 s each on 16 vCPUs (AMD EPYC, AMD EPYC 9755, Intel Xeon 6975P-C).", "LAK stresses of the perfect crystal, for its volume, in our DFT code (5 atoms): 58 s on 8 vCPUs (AMD EPYC).", "LAK residual resistivity in our DFT code, in which at least one calculation stopped for want of memory, 2 runs: 452 to 709 s each on 16 vCPUs (Intel Xeon, Intel Xeon 6975P-C).", "LAK residual resistivity in our DFT code, 2 runs (245 to 246 atoms): 33 to 42 s each on one H100.", "r²SCAN+SOC residual resistivity in our DFT code, in which at least one calculation stopped for want of memory, 4 runs: 5 to 572 s each on 16 vCPUs (AMD EPYC, AMD EPYC 9755, Intel Xeon).", "r²SCAN+SOC residual resistivity in our DFT code, 4 runs (80 to 81 atoms): 41 to 81 s each on one H100.", "r²SCAN single point on the perfect supercell in our DFT code, 2 runs (80 to 245 atoms): 31 to 61 s each on 16 vCPUs (AMD EPYC).", "PBEsol single point on the perfect supercell in our DFT code (245 atoms): 47 s on 16 vCPUs (AMD EPYC).", "RPBE single point on the perfect supercell in our DFT code (245 atoms): 52 s on 16 vCPUs (AMD EPYC).", "r²SCAN stresses of the perfect crystal, for its volume, in our DFT code (5 atoms): 66 s on 8 vCPUs (Intel Xeon).", "PBEsol search for lower electronic states in our DFT code, 5 runs (80 atoms): 242 to 321 s each on 16 vCPUs (AMD EPYC, Intel Xeon 6975P-C).", "LAK residual resistivity in our DFT code, 3 runs (245 atoms): 734 to 1,353 s each on 16 vCPUs (Intel Xeon, Intel Xeon 6975P-C).", "r²SCAN+SOC residual resistivity in our DFT code, 2 runs (80 atoms): 710 to 1,033 s each on 16 vCPUs (AMD EPYC, Intel Xeon 6975P-C).", "r²SCAN residual resistivity in our DFT code, in which at least one calculation stopped for want of memory: 282 s on 16 vCPUs (Intel Xeon).", "r²SCAN residual resistivity in our DFT code (245 atoms): 64 s on one H100.", "RPBE residual resistivity in our DFT code, in which at least one calculation stopped for want of memory, 2 runs: 284 to 1,168 s each on 16 vCPUs (AMD EPYC, Intel Xeon).", "RPBE residual resistivity in our DFT code, 2 runs (245 atoms): 27 to 28 s each on one H100."]}